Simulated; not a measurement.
{"material": "amorphous Al₀.₉Si₀.₁N₁.₀₃ on GaN", "family": "amorphous insulators on GaN and silicon carbide", "design": {"channel": "GaN", "host": "Al", "guest": "Si", "share": 0.1, "nitrogen": 1}, "what": "one cell of amorphous Al₀.₉Si₀.₁N₁.₀₃", "formula": "Al59N67Si6", "method": "Quenched from the melt with the learned potential PET-MAD, which also gave the vibrations, and relaxed with its cell in r²SCAN (our DFT code). The gap with vibrations is from one snapshot, so its difference from the gap at rest is noisy. A gap is at Γ. It passes over one filled level for every 20 anions, and up to as many empty ones that are spread over fewer than ten atoms. Our DFT code is version 0.2.0, and VASP is version 6.6.1, in our patched build r10. PET-MAD gives forces in two ways, as the gradient of its energy and by a quicker direct prediction, which needn't agree with it. This cell was quenched with the gradient, and the glasses in the method's own check against measurements with the direct forces. The optical permittivity is from r²SCAN in VASP.", "check_against_measurements": {"summary": "Barriers for holes were compared with 18 photoemission values from three groups, mostly of simple oxides on GaN. A change of insulator within one group's values was 0.63 eV off, against 1.03 eV for predicting no change, but among the metal oxides alone it was hardly better than predicting no change. Barriers for electrons failed the same check (1.6 eV off, no better than no change), and oxynitrides, the interface's own dipole and the other properties are unchecked.", "properties": {"barrier for holes": {"bar": "missed, with an error in a change of 0.63 eV, where 0.5 was allowed and predicting no change gives 1.03", "least_change_taken_as_resolved": "0.65 eV"}}, "failed": {"barrier for electrons": "an error in a change of 1.63 eV, against a bar of 0.50 and 1.60 for predicting no change"}}, "known_limit": "Against 12 measured cases on GaN and SiC, ten of this method's conduction edges were within about 0.8 eV, as often high as low. MgO's was about 3 eV too low, and that of an oxide of Al and Ti 1.5 eV too high. So a change in the barrier for electrons between insulators was no better than predicting none.", "caveats": ["By our own rule, a cell is partly crystallised if its cations' strongest Bragg peak is over half a perfect crystal's. Glassy ones have 0.15 to 0.4 of it, and some lie between.", "The hybrid's gaps of these glasses can miss those of real films by about 2 eV either way. Silica's is 9.9 eV against a measured 8.9 (Afanas'ev and Stesmans, 2000), and MgO's barriers on GaN are 2.3 eV for holes and 0.1 for electrons, against a measured 1.2 and 2.8 (Supardan and colleagues, 2019)."], "quench_ps": 13.8, "partly_crystallised": false, "density_g_cm3": 3.0, "optical_permittivity_zz": 4.3, "gap_ev": {"r2scan": 2.761, "hse06": 3.519, "dielectric_dependent_pbe0": 4.113, "dielectric_dependent_pbe0_with_vibrations": 3.875}, "cations": {"Al": {"anions_around": 4.017, "median_bond_angstrom": 1.901}, "Si": {"anions_around": 4.0, "median_bond_angstrom": 1.741}}, "largest_force_left_ev_angstrom": 0.034, "structure_from_learned_potential": {"lattice_angstrom": [[11.491, 0.0, 0.0], [0.0, 11.491, 0.0], [0.0, 0.0, 11.491]], "sites_fractional": [["Si", 0.3991, 0.9987, 0.3721], ["Al", 0.9061, 0.827, 0.465], ["Al", 0.3318, 0.8929, 0.611], ["Al", 0.1764, 0.1319, 0.9438], ["N", 0.6657, 0.072, 0.6691], ["N", 0.1195, 0.1078, 0.3522], ["N", 0.9299, 0.5988, 0.2015], ["N", 0.0669, 0.4838, 0.374], ["Al", 0.7951, 0.1955, 0.2726], ["N", 0.9184, 0.2938, 0.3026], ["Al", 0.6281, 0.6705, 0.8419], ["N", 0.3923, 0.4203, 0.065], ["N", 0.815, 0.0722, 0.3839], ["Al", 0.204, 0.6108, 0.9509], ["N", 0.3972, 0.0194, 0.6789], ["N", 0.9177, 0.0416, 0.6983], ["Si", 0.1462, 0.0308, 0.4756], ["Al", 0.2248, 0.6275, 0.1922], ["Al", 0.8776, 0.5234, 0.8726], ["N", 0.974, 0.2933, 0.7856], ["N", 0.509, 0.2263, 0.6294], ["N", 0.163, 0.7441, 0.8702], ["Al", 0.4339, 0.1479, 0.778], ["N", 0.9898, 0.1341, 0.9505], ["Si", 0.1641, 0.2819, 0.5543], ["Al", 0.0052, 0.7687, 0.8543], ["N", 0.5075, 0.7291, 0.4501], ["N", 0.7204, 0.5404, 0.8451], ["Al", 0.0178, 0.7403, 0.2512], ["Al", 0.798, 0.0426, 0.5666], ["Al", 0.4549, 0.7154, 0.0368], ["Al", 0.4592, 0.6594, 0.5803], ["N", 0.9203, 0.5183, 0.7118], ["Al", 0.4883, 0.305, 0.9996], ["Al", 0.0952, 0.6209, 0.4501], ["N", 0.9405, 0.6705, 0.4839], ["Al", 0.6327, 0.4053, 0.8458], ["Al", 0.8723, 0.0958, 0.0594], ["N", 0.3834, 0.8939, 0.2682], ["Al", 0.9919, 0.5344, 0.0668], ["N", 0.9155, 0.4011, 0.9929], ["N", 0.7614, 0.8778, 0.5369], ["Al", 0.2211, 0.3826, 0.084], ["Al", 0.4408, 0.5077, 0.1995], ["Al", 0.9201, 0.7706, 0.0445], ["N", 0.0139, 0.3015, 0.5531], ["N", 0.2539, 0.332, 0.4372], ["Al", 0.6883, 0.8654, 0.9905], ["N", 0.2121, 0.9914, 0.0131], ["Al", 0.7655, 0.6079, 0.1834], ["N", 0.3874, 0.1364, 0.3231], ["N", 0.6381, 0.2233, 0.321], ["N", 0.7534, 0.0244, 0.9473], ["Al", 0.954, 0.0018, 0.332], ["N", 0.5048, 0.6639, 0.1871], ["Al", 0.04, 0.2027, 0.2472], ["Al", 0.787, 0.6094, 0.4647], ["Al", 0.4907, 0.38, 0.6689], ["Al", 0.77, 0.351, 0.0701], ["Al", 0.4526, 0.0185, 0.0129], ["N", 0.3594, 0.7456, 0.6603], ["Al", 0.385, 0.4487, 0.4286], ["N", 0.6408, 0.9058, 0.2861], ["N", 0.9504, 0.6427, 0.9477], ["N", 0.0214, 0.9454, 0.4904], ["Si", 0.6669, 0.2308, 0.6433], ["N", 0.4074, 0.4993, 0.5875], ["Si", 0.1836, 0.4155, 0.326], ["N", 0.2633, 0.5074, 0.8417], ["Al", 0.0572, 0.9655, 0.0734], ["Al", 0.6573, 0.0517, 0.3598], ["N", 0.7118, 0.6442, 0.6119], ["N", 0.7665, 0.7661, 0.096], ["Al", 0.2383, 0.3359, 0.8241], ["N", 0.4963, 0.1622, 0.086], ["Al", 0.9049, 0.021, 0.8582], ["N", 0.2963, 0.705, 0.0634], ["Si", 0.0003, 0.287, 0.9273], ["N", 0.5252, 0.8733, 0.0449], ["N", 0.1778, 0.1353, 0.5796], ["N", 0.1516, 0.298, 0.9636], ["N", 0.0684, 0.8061, 0.1149], ["N", 0.9584, 0.8971, 0.9434], ["N", 0.4616, 0.3648, 0.8346], ["N", 0.1912, 0.3731, 0.6722], ["Al", 0.8805, 0.3137, 0.4666], ["N", 0.9395, 0.7872, 0.7069], ["Al", 0.5054, 0.1928, 0.2405], ["N", 0.2783, 0.945, 0.4596], ["Al", 0.7689, 0.7865, 0.6745], ["Al", 0.0249, 0.4013, 0.6835], ["Al", 0.0206, 0.9243, 0.6531], ["N", 0.1441, 0.6276, 0.6151], ["N", 0.2772, 0.1722, 0.8206], ["N", 0.2994, 0.5086, 0.29], ["Al", 0.6504, 0.1523, 0.0012], ["N", 0.7986, 0.22, 0.574], ["N", 0.797, 0.4503, 0.4277], ["N", 0.9759, 0.0625, 0.1776], ["N", 0.66, 0.3777, 0.6879], ["N", 0.9115, 0.8474, 0.3061], ["Al", 0.2731, 0.8224, 0.3518], ["Al", 0.6685, 0.3968, 0.3259], ["Al", 0.2034, 0.8259, 0.0097], ["N", 0.1779, 0.9134, 0.6875], ["Al", 0.4082, 0.5009, 0.9102], ["N", 0.7307, 0.4521, 0.1849], ["Al", 0.564, 0.6346, 0.3361], ["Al", 0.9813, 0.6472, 0.6388], ["Al", 0.2415, 0.0635, 0.7054], ["N", 0.5233, 0.4686, 0.3423], ["N", 0.1491, 0.527, 0.0832], ["N", 0.4961, 0.6305, 0.9114], ["Al", 0.5162, 0.8384, 0.2065], ["Al", 0.9372, 0.1993, 0.666], ["Al", 0.9192, 0.4633, 0.3052], ["N", 0.1733, 0.303, 0.2197], ["Al", 0.6468, 0.9931, 0.8086], ["N", 0.7685, 0.1939, 0.1159], ["Al", 0.7564, 0.5102, 0.6828], ["Al", 0.7656, 0.8166, 0.2531], ["Al", 0.2584, 0.5217, 0.6729], ["N", 0.162, 0.7131, 0.3273], ["Al", 0.2491, 0.2021, 0.3282], ["Al", 0.6157, 0.848, 0.448], ["N", 0.681, 0.8248, 0.8196], ["N", 0.7209, 0.674, 0.3291], ["Al", 0.5166, 0.0706, 0.5916], ["Al", 0.2118, 0.7531, 0.7191], ["N", 0.5313, 0.0779, 0.884], ["N", 0.5302, 0.9965, 0.4545], ["N", 0.6488, 0.3137, 0.9686]]}, "structure_after_r2scan": {"lattice_angstrom": [[11.195, -0.226, -0.035], [-0.226, 11.328, 0.065], [-0.035, 0.065, 11.786]], "sites_fractional": [["Si", 0.3984, 0.0018, 0.3739], ["Al", 0.9031, 0.8281, 0.463], ["Al", 0.3315, 0.8836, 0.6118], ["Al", 0.1785, 0.1331, 0.9367], ["N", 0.6617, 0.0691, 0.679], ["N", 0.1161, 0.1017, 0.3518], ["N", 0.9304, 0.6, 0.2027], ["N", 0.0707, 0.4851, 0.378], ["Al", 0.7973, 0.1981, 0.2614], ["N", 0.9235, 0.2988, 0.2952], ["Al", 0.6296, 0.6717, 0.8539], ["N", 0.3929, 0.4206, 0.0647], ["N", 0.823, 0.084, 0.3787], ["Al", 0.2028, 0.61, 0.9522], ["N", 0.3978, 0.0091, 0.6839], ["N", 0.9194, 0.0415, 0.703], ["Si", 0.1493, 0.0247, 0.4745], ["Al", 0.226, 0.6291, 0.1928], ["Al", 0.8779, 0.52, 0.8698], ["N", 0.9839, 0.2982, 0.7834], ["N", 0.5049, 0.2219, 0.6322], ["N", 0.1615, 0.7445, 0.8729], ["Al", 0.4326, 0.1405, 0.7787], ["N", 0.9935, 0.1342, 0.9467], ["Si", 0.1694, 0.2824, 0.5549], ["Al", 0.0004, 0.7684, 0.8551], ["N", 0.4844, 0.733, 0.4416], ["N", 0.7171, 0.5419, 0.8409], ["Al", 0.026, 0.7473, 0.253], ["Al", 0.7941, 0.0395, 0.58], ["Al", 0.4547, 0.7192, 0.0428], ["Al", 0.4839, 0.6571, 0.5831], ["N", 0.9154, 0.5175, 0.7104], ["Al", 0.4824, 0.3028, 0.0004], ["Al", 0.0958, 0.6237, 0.4523], ["N", 0.9363, 0.671, 0.4878], ["Al", 0.6271, 0.4014, 0.8444], ["Al", 0.8729, 0.098, 0.0552], ["N", 0.386, 0.8993, 0.2712], ["Al", 0.9867, 0.5341, 0.0682], ["N", 0.9152, 0.3983, 0.9873], ["N", 0.7563, 0.8774, 0.537], ["Al", 0.222, 0.3822, 0.0848], ["Al", 0.4445, 0.5068, 0.197], ["Al", 0.9218, 0.7713, 0.0458], ["N", 0.0158, 0.3018, 0.5536], ["N", 0.2556, 0.3343, 0.436], ["Al", 0.6845, 0.8696, 0.9974], ["N", 0.2319, 0.9959, 0.0119], ["Al", 0.7614, 0.6091, 0.1852], ["N", 0.3882, 0.1412, 0.3278], ["N", 0.6399, 0.224, 0.3121], ["N", 0.7512, 0.0238, 0.9465], ["Al", 0.9599, 0.0087, 0.3311], ["N", 0.5037, 0.6697, 0.1895], ["Al", 0.0422, 0.2042, 0.2432], ["Al", 0.7822, 0.6024, 0.4607], ["Al", 0.4868, 0.3762, 0.6682], ["Al", 0.7651, 0.3513, 0.0653], ["Al", 0.4249, 0.0169, 0.015], ["N", 0.3648, 0.7321, 0.661], ["Al", 0.3893, 0.4505, 0.4293], ["N", 0.6448, 0.9115, 0.2892], ["N", 0.9443, 0.6423, 0.9512], ["N", 0.0179, 0.9447, 0.4981], ["Si", 0.6651, 0.228, 0.6475], ["N", 0.4174, 0.4986, 0.5839], ["Si", 0.186, 0.4183, 0.326], ["N", 0.2618, 0.5137, 0.8392], ["Al", 0.0636, 0.9699, 0.0743], ["Al", 0.6613, 0.0605, 0.3624], ["N", 0.6859, 0.6401, 0.6042], ["N", 0.766, 0.7703, 0.1003], ["Al", 0.2475, 0.3382, 0.8187], ["N", 0.4847, 0.1611, 0.0854], ["Al", 0.9031, 0.0186, 0.8596], ["N", 0.294, 0.7064, 0.063], ["Si", 0.006, 0.2892, 0.9227], ["N", 0.5214, 0.8797, 0.0484], ["N", 0.1866, 0.133, 0.5728], ["N", 0.1612, 0.2992, 0.9606], ["N", 0.0716, 0.8111, 0.116], ["N", 0.9632, 0.8976, 0.9434], ["N", 0.4525, 0.3658, 0.8331], ["N", 0.2028, 0.3752, 0.6685], ["Al", 0.8809, 0.3027, 0.4595], ["N", 0.9311, 0.7834, 0.7105], ["Al", 0.5024, 0.1924, 0.2342], ["N", 0.2826, 0.9371, 0.4634], ["Al", 0.7595, 0.785, 0.6734], ["Al", 0.0326, 0.4097, 0.6783], ["Al", 0.0174, 0.9213, 0.6544], ["N", 0.1419, 0.6245, 0.6163], ["N", 0.2727, 0.1687, 0.8114], ["N", 0.3034, 0.5129, 0.2867], ["Al", 0.6415, 0.1464, 1.0], ["N", 0.7957, 0.2154, 0.5746], ["N", 0.7978, 0.4444, 0.42], ["N", 0.9792, 0.0655, 0.1714], ["N", 0.6606, 0.373, 0.6931], ["N", 0.9175, 0.8504, 0.3084], ["Al", 0.309, 0.7989, 0.3698], ["Al", 0.6682, 0.3957, 0.3184], ["Al", 0.2042, 0.8262, 0.0092], ["N", 0.1769, 0.9037, 0.6866], ["Al", 0.4064, 0.5023, 0.9134], ["N", 0.7175, 0.4527, 0.1744], ["Al", 0.5573, 0.6385, 0.3345], ["Al", 0.9793, 0.6492, 0.6384], ["Al", 0.2404, 0.0577, 0.6997], ["N", 0.5251, 0.4694, 0.3403], ["N", 0.1469, 0.5248, 0.0839], ["N", 0.4985, 0.6328, 0.9251], ["Al", 0.5167, 0.8477, 0.2054], ["Al", 0.939, 0.2025, 0.6678], ["Al", 0.9253, 0.4662, 0.3067], ["N", 0.1777, 0.3045, 0.2221], ["Al", 0.6357, 0.9894, 0.8146], ["N", 0.766, 0.1922, 0.11], ["Al", 0.7488, 0.5143, 0.6851], ["Al", 0.7676, 0.8204, 0.2543], ["Al", 0.2716, 0.5317, 0.6701], ["N", 0.1704, 0.714, 0.3298], ["Al", 0.2488, 0.2043, 0.3327], ["Al", 0.6105, 0.8531, 0.4431], ["N", 0.6774, 0.8249, 0.8182], ["N", 0.7191, 0.6749, 0.3309], ["Al", 0.514, 0.066, 0.5943], ["Al", 0.2137, 0.7463, 0.7265], ["N", 0.5217, 0.0738, 0.89], ["N", 0.5337, 0.0018, 0.457], ["N", 0.6441, 0.3096, 0.964]]}, "run_times": ["r²SCAN and HSE06 on the channel's crystal in our DFT code (4 atoms): 11 s on 16 vCPUs (Intel Xeon).", "melt and quench of the insulator on the channel with PET-MAD, 10 runs (349 atoms): 967 to 4,512 s each on 16 vCPUs (AMD EPYC, Intel Xeon).", "r²SCAN relaxation of the stack in our DFT code, 10 runs (439 atoms): 383 to 1,269 s each on 16 vCPUs (AMD EPYC, Intel Xeon).", "melt, quench and vibrations of the glass with PET-MAD, on its energy's gradient, 6 runs (132 atoms): 6,051 to 6,151 s each on 4 vCPUs (AMD EPYC).", "r²SCAN relaxation of the glass in our DFT code, 6 runs (132 atoms): 72 to 266 s each on 16 vCPUs (AMD EPYC, Intel Xeon).", "levels of the glass in our DFT code, once with HSE06 and twice with dielectric-dependent PBE0, 6 runs (132 atoms): 98 to 280 s each on 16 vCPUs (AMD EPYC, Intel Xeon)."]}